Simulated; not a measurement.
{"material": "5 layers of MoS₂, stacked as AbA BcB CaC AcA CaC", "series": ["5 layers of MoS₂: the stacking changes"], "method": "Plane-wave PAW DFT in VASP, with static nuclei and a dipole correction, for a free-standing stack. It's relaxed in r²SCAN+rVV10 at 380 eV and 12×12 k-points, and again in each of rev-vdW-DF2, optB86b-vdW and LDA, on that method's own lattice. The lattice is the lone layer's. HSE06-D3(BJ) gives single points on the r²SCAN+rVV10 structures, at 350 eV and 6×6 k-points. Levels are generalised Kohn–Sham ones, on the mesh and the lines of symmetry, or for HSE06 on its mesh and at the main method's edges and valleys. Spin–orbit coupling is left out unless it's named, and starts with spin were tried in r²SCAN+rVV10. Each layer's type of structure is assumed, and it may never have been made in that form. The stacking is chosen, and keeps its threefold symmetry. It needn't be the lowest. The FFT grids are set by hand, so that compared runs share them, and VASP warns wherever one is under its accurate size.", "definitions": "A stacking's letters are its planes' sites from the bottom, with capitals for the anions and a space between layers. Two layers are parallel if the sites run the same way from the first plane of each to its second. The binding energy is against the layers alone on the same lattice, per area of one interface, and a spacing is between the facing planes of atoms. The potential's step is the electrostatic potential in the vacuum above less that below, and so is positive where the dipole points up. An electron's vacuum level is that much higher below than above. The polarisation is the dipole per area, which is ε₀ times the step. The moved electrons are those that cross the middle of a gap as the layers are put together.", "known_errors": ["Against measurements, r²SCAN+rVV10's mean absolute error, as a share of their mean, is 16% for the steps of BN's and four dichalcogenides' parallel stacks of 2 to 6 layers (chiefly Wang et al., arXiv:2108.07659, and Cao et al., arXiv:2407.20303; 14 values, mostly too low; 18% in changes between like cases, with 13 of 16 the right way; mark met); 0.3% for hexagonal layers' lattice constants, against their bulk crystals' (11 values, mostly too high; 2.2% in changes between like cases, with 53 of 53 the right way; mark met); 1.6% for the distances between layers' middles, against their bulk crystals' (13 values, mostly too high; 3.4% in changes between like cases, with 67 of 67 the right way; mark met). The marks are our own, and were set beforehand.", "r²SCAN+rVV10's steps are 10% off measured ones in bilayers and 20% in thicker stacks, for BN and dichalcogenides. It puts MoS₂'s above those of WS₂, MoSe₂ and WSe₂, where the one study of all four puts it lowest.", "The LDA has no long-range dispersion. Its binding energies in an early sample of bilayers differ from r²SCAN+rVV10's by 34% (144 cases, mostly below, and 50% at worst).", "Band edges and gaps weren't checked against measurements. These methods' gaps, HSE06's included, are usually under a free layer's quasiparticle gap."], "layers": [{"layer": "MoS₂", "structure": "trigonal prismatic (H)", "r²SCAN+rVV10": {"own_lattice_constant_A": 3.171, "strain_percent": 0.0, "size_of_its_own_step_V": 0.0}}], "each_layer_against_the_one_below": ["parallel", "parallel", "antiparallel", "antiparallel"], "lattice_constant_A": {"r²SCAN+rVV10": 3.171, "rev-vdW-DF2": 3.163, "optB86b-vdW": 3.161, "LDA": 3.12}, "binding_energy_meV_per_A2": {"r²SCAN+rVV10": 22.25, "LDA": 12.73}, "spacings_from_the_bottom_A": {"r²SCAN+rVV10": [3.098, 3.089, 3.108, 3.117], "rev-vdW-DF2": [3.017, 3.016, 3.04, 3.041], "optB86b-vdW": [3.038, 3.037, 3.059, 3.06], "LDA": [2.891, 2.893, 2.928, 2.926]}, "potential's_step_mV": {"r²SCAN+rVV10": -112.7, "rev-vdW-DF2": -126.3, "optB86b-vdW": -118.4, "LDA": -167.3, "HSE06-D3(BJ)": -103.1}, "methods_agree_on_its_sign": "yes", "polarisation_pC_per_m": {"r²SCAN+rVV10": -0.998, "rev-vdW-DF2": -1.118, "optB86b-vdW": -1.048, "LDA": -1.481, "HSE06-D3(BJ)": -0.913}, "rise_of_the_mean_potential_at_the_atoms_from_each_layer_to_the_next_mV": {"r²SCAN+rVV10": [-47.3, -56.6, -1.5, -7.5], "rev-vdW-DF2": [-52.9, -63.2, -1.7, -8.8], "rev-vdW-DF2 with spin–orbit coupling": [-52.8, -63.2, -1.7, -8.7], "optB86b-vdW": [-50.1, -59.2, -1.6, -7.7], "LDA": [-68.5, -83.8, -2.6, -13.0], "HSE06": [-43.6, -52.0, -1.3, -6.5]}, "electrons_moved_up_across_each_gap_1e12_per_cm2": {"r²SCAN+rVV10": [1.69, 1.78, -0.02, 0.07]}, "gap_eV": {"r²SCAN+rVV10": 1.046, "rev-vdW-DF2": 0.937, "rev-vdW-DF2 with spin–orbit coupling": 0.916, "optB86b-vdW": 0.972, "LDA": 0.8, "HSE06": 1.461}, "valence_and_conduction_edges_against_the_vacuum_above_eV": {"r²SCAN+rVV10": [-5.541, -4.495], "rev-vdW-DF2": [-5.557, -4.621], "rev-vdW-DF2 with spin–orbit coupling": [-5.554, -4.638], "optB86b-vdW": [-5.53, -4.558], "LDA": [-5.457, -4.657], "HSE06": [-5.779, -4.317]}, "their_places": {"r²SCAN+rVV10": ["Γ, with 3%, 20%, 40%, 30% and 7% on the layers from the bottom", "K, with 100%, 0%, 0%, 0% and 0% on the layers from the bottom"], "rev-vdW-DF2 with spin–orbit coupling": ["Γ, with 3%, 20%, 40%, 30% and 7% on the layers from the bottom", "0.53 of the way from Γ to K, with 25%, 34%, 24%, 12% and 4% on the layers from the bottom"], "HSE06": ["Γ, with 3%, 21%, 40%, 29% and 6% on the layers from the bottom", "K, with 100%, 0%, 0%, 0% and 0% on the layers from the bottom"]}, "r²SCAN+rVV10_structure": {"cell_A": [[2.7463, -1.5856, 0.0], [2.7463, 1.5856, 0.0], [0.0, 0.0, 43.0]], "fractional_positions": {"S": "0.0000 0.0000 0.1746; 0.0000 0.0000 0.2471; 0.3333 0.3333 0.3192; 0.3333 0.3333 0.3916; 0.6667 0.6667 0.4635; 0.6667 0.6667 0.5360; 0.0000 0.0000 0.6083; 0.0000 0.0000 0.6808; 0.6667 0.6667 0.7533; 0.6667 0.6667 0.8257", "Mo": "0.3333 0.3333 0.2109; 0.6667 0.6667 0.3554; 0.0000 0.0000 0.4997; 0.6667 0.6667 0.6445; 0.0000 0.0000 0.7895"}}, "run_times": ["r²SCAN+rVV10 relaxation in VASP, 3 runs (3 atoms): 91 to 119 s each on 8 vCPUs (AMD EPYC).", "r²SCAN+rVV10 relaxation in VASP (15 atoms): 741 s on 16 vCPUs (AMD EPYC).", "r²SCAN+rVV10 single point and bands in VASP (15 atoms): 289 s on 32 vCPUs (AMD EPYC).", "rev-vdW-DF2 relaxation in VASP, 3 runs (3 to 15 atoms): 71 to 433 s each on 8 vCPUs (AMD EPYC).", "rev-vdW-DF2 single point and bands in VASP (15 atoms): 308 s on 16 vCPUs (Intel Xeon).", "rev-vdW-DF2 single point and bands with spin–orbit coupling in VASP (15 atoms): 871 s on 32 vCPUs (AMD EPYC).", "optB86b-vdW relaxation in VASP, 3 runs (3 to 15 atoms): 59 to 575 s each on 8 vCPUs (AMD EPYC).", "optB86b-vdW single point and bands in VASP (15 atoms): 129 s on 16 vCPUs (AMD EPYC).", "LDA relaxation in VASP, 3 runs (3 to 15 atoms): 29 to 649 s each on 8 vCPUs (AMD EPYC).", "LDA single point and bands in VASP (15 atoms): 165 s on 16 vCPUs (Intel Xeon).", "r²SCAN+rVV10 single points with spin in VASP (15 atoms): 1,271 s on 16 vCPUs (AMD EPYC).", "r²SCAN+rVV10 single points of the layers, together and alone, in VASP (15 atoms): 589 s on 16 vCPUs (AMD EPYC).", "HSE06-D3(BJ) single point in VASP (15 atoms): 1,022 s on 32 vCPUs (AMD EPYC)."]}